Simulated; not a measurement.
{"reaction": "Hf(NH2)(OMe)3 → Hf(OMe)3 + NH2", "what": "Loss of NH2 from amidotrimethoxohafnium as a radical, in the gas", "ligands": {"NH2": "amido", "OMe": "methoxo"}, "about": "Each species is calculated as one uncharged molecule in vacuum, in its lowest form found, whatever its form in a real solid, liquid or vapour. Molecules are chosen to fill series, and some have never been made.", "series": ["Loss of NH2 from M(NH2)(OMe)3 as a radical, in the gas", "Loss of X from Hf(OMe)3X as a radical, in the gas", "Loss of NH2 from Hf(NH2)Z3 as a radical, in the gas"], "method": {"program": "The DFT code, in Gaussian basis sets, with all electrons and scalar relativity (X2C).", "structures": "Shapes, conformers and spins were searched with the learned potential OrbMol-v2. The lowest few of each spin were then relaxed in PBE0-D3(BJ), which also gave the harmonic vibrations. That used x2c-TZVPPall on C and H, and the energies' basis on other atoms.", "energies": "Single points on those structures, each with a search for lower electronic states, in x2c-TZVPPall (quadruple zeta from K on) with added diffuse functions, and with no counterpoise correction. Open shells are unrestricted, and so is a singlet where that lowers it. Each species has the spin that is lowest in ωB97M-V, which is the main method. ωB97M(2) is a double hybrid. Its second-order term can fail badly for a partly filled d shell, above all in the first row.", "CCSD(T)": "On restricted Hartree–Fock orbitals, in x2c-TZVPPall, plus MP2's change on going to x2c-QZVPPall with added diffuse functions. Hf to Hg instead have cc-pwCVTZ-PP and cc-pwCVQZ-PP, with core potentials. The valence is correlated, with any shells just under it, and the rest is frozen. It isn't extrapolated to a complete basis.", "thermal_terms": "An ideal gas at 1 bar, of rigid rotors with PBE0-D3(BJ)'s unscaled harmonic vibrations. The entropy of modes under about 100 cm⁻¹ is damped by Grimme's formula. Only one conformer counts, so entropies and free energies of floppy molecules are rough. All the methods share these terms, and the spin–orbit shift.", "charges_and_bond_orders": "Intrinsic charges and spin populations come from the DFT code's own form of intrinsic atomic orbitals, and bond orders are Wiberg–Mayer indices in similar orbitals.", "spin_orbit_coupling": "Its shift is that of self-consistent two-component PBE0, in a triple-zeta basis with spin–orbit core potentials on heavy atoms. A light degenerate radical has its first-order lowering instead, and a free F, Cl or Br atom has its hydride's shift plus that lowering (an atom's from the DFT code's built-in PBE atom)."}, "check_against_measurements": "This reaction counts as unchecked, as the check had too few cases like it. On 30 measured transition metals' bond enthalpies (nearly all to F, Cl or methyl, and none of them to Zr or Hf), ωB97M-V is off by a mean of 18 kJ/mol (4.8%), and passes the marks that were set beforehand.", "check_of_the_search": "Of 139 random reactions that were searched again, with 2.5 times the effort and other random starts, 0 of 263 species and 2 of 32 saddles came out over 4 kJ/mol lower. The largest fall in a barrier was 41 kJ/mol (13%). The reaction enthalpies moved by a mean of 0.1 kJ/mol (0.04%). That leaves out 1 whose repeat hadn't ended.", "products_less_reactants": {"enthalpy_at_298_K_kJ_per_mol": {"ωB97M-V": 431.0, "PBE0-D3(BJ)": 413.8, "r²SCAN-D4": 406.7, "ωB97M(2)": 427.9, "CCSD(T)": 426.3}, "agreement": "The 5 values agree on its sign. They span 24 kJ/mol, or 6% of ωB97M-V's.", "its_parts_kJ_per_mol": {"ωB97M-V electronic energy": 441.5, "spin–orbit shift": 0.1, "PBE0-D3(BJ) zero-point energy": -13.9, "heating to 298 K": 3.2}, "PBE0-D3(BJ)_entropy_at_298_K_J_per_mol_K": 157, "ωB97M-V_Gibbs_energy_at_1_bar_kJ_per_mol": {"298 K": 384, "500 K": 351, "700 K": 319}, "D3(BJ)_dispersion's_part_of_PBE0's_value_kJ_per_mol": 6.4}, "the_broken_bond_in_PBE0-D3(BJ)": {"ligand": "NH2", "distances_Å": {"Hf–N": 2.037}, "bond_order": 0.99, "relaxed_force_constant_N_per_m": 310, "ligand's_intrinsic_charge_e": -0.4, "ligand's_Bader_charge_e": -0.63, "electronic_energy_to_part_the_unrelaxed_fragments_kJ_per_mol": 448, "their_relaxation_afterwards_kJ_per_mol": {"the rest": -22, "the ligand": -2}}, "ceilings_on_the_rate": {"method": "A rough ceiling, as no path was searched: the equilibrium constant, times the rate at which the two products would rejoin if every collision of hard spheres 5 Å across did so, and at most kT/h. A barrier to rejoining, a change of spin or the need to line up makes the real rate lower, perhaps by powers of ten. It's the forward rate alone, in the high-pressure limit, so a small molecule at a reactor's pressure can be far slower, and a surface far faster. The rates aren't checked against measurements, and an error of 10 kJ/mol changes one 8-fold at 300 °C. The methods share their entropies, whose error can be tenfold too, and isn't in the spread.", "200 °C": {"log10_of_the_rate_per_s": {"ωB97M-V": -29.3, "PBE0-D3(BJ)": -27.4, "r²SCAN-D4": -26.6, "ωB97M(2)": -28.9, "CCSD(T)": -28.7}, "spread_across_methods_in_powers_of_ten": 2.7, "in_ωB97M-V": {"set_by": "the products' parting", "ΔH_kJ_per_mol": 429, "log10_of_the_prefactor_of_exp(−ΔH/RT)_per_s": 18.1}}, "300 °C": {"log10_of_the_rate_per_s": {"ωB97M-V": -21.0, "PBE0-D3(BJ)": -19.4, "r²SCAN-D4": -18.7, "ωB97M(2)": -20.7, "CCSD(T)": -20.5}, "spread_across_methods_in_powers_of_ten": 2.2, "in_ωB97M-V": {"set_by": "the products' parting", "ΔH_kJ_per_mol": 428, "log10_of_the_prefactor_of_exp(−ΔH/RT)_per_s": 18.1}}, "400 °C": {"log10_of_the_rate_per_s": {"ωB97M-V": -15.1, "PBE0-D3(BJ)": -13.8, "r²SCAN-D4": -13.3, "ωB97M(2)": -14.9, "CCSD(T)": -14.8}, "spread_across_methods_in_powers_of_ten": 1.9, "in_ωB97M-V": {"set_by": "the products' parting", "ΔH_kJ_per_mol": 427, "log10_of_the_prefactor_of_exp(−ΔH/RT)_per_s": 18.0}}}, "species": [{"species": "Hf(NH2)(OMe)3", "name": "amidotrimethoxohafnium", "formula": "C3H11HfNO3", "spin": "singlet", "starts_relaxed": {"by the learned potential": 32, "by DFT, until clearly higher": 1}, "in_PBE0-D3(BJ)": {"bonds_to_the_centre": [{"ligand": "NH2", "count": 1, "distances_Å": {"Hf–N": 2.037}, "bond_order": 0.99, "relaxed_force_constant_N_per_m": 310, "ligand's_intrinsic_charge_e": -0.4}, {"ligand": "OMe", "count": 3, "distances_Å": {"Hf–O": 1.919}, "bond_order": 0.96, "relaxed_force_constant_N_per_m": 387, "ligand's_intrinsic_charge_e": -0.4}], "angles_degrees": {"N–Hf–O": [107, 111], "O–Hf–O": [109, 114]}, "centre's_charge_e": {"intrinsic": 1.56, "Bader": 2.65}, "dipole_moment_D": 0.33, "highest_filled_level_eV": -6.78, "orbital_gap_eV": 6.45, "zero_point_energy_kJ_per_mol": 388.9, "entropy_at_298_K_J_per_mol_K": 521, "strongest_harmonic_infrared_bands_[cm⁻¹,km/mol]": [[397, 163], [1224, 1352], [1270, 140], [3003, 374], [3068, 190]], "atoms_Å": "Hf 0.000 0.000 0.000; N -1.514 -0.311 1.326; H -2.369 0.224 1.385; H -1.540 -1.029 2.034; C -0.747 -1.784 -2.658; O -0.301 -0.987 -1.618; H -1.636 -2.353 -2.366; H -1.005 -1.175 -3.531; H 0.029 -2.496 -2.961; C 2.854 -1.064 1.241; O 1.602 -0.638 0.829; H 3.551 -0.222 1.310; H 3.270 -1.795 0.540; H 2.794 -1.535 2.228; C 0.167 3.181 -0.829; O 0.017 1.870 -0.408; H -0.180 3.875 -0.056; H 1.216 3.408 -1.043; H -0.414 3.367 -1.739"}}, {"species": "Hf(OMe)3", "name": "trimethoxohafnium", "formula": "C3H9HfO3", "spin": "doublet", "⟨S²⟩_in_ωB97M-V": 0.751, "starts_relaxed": {"by the learned potential": 32, "by DFT, until clearly higher": 1}, "in_PBE0-D3(BJ)": {"bonds_to_the_centre": [{"ligand": "OMe", "count": 3, "distances_Å": {"Hf–O": 1.909}, "bond_order": 1.01, "relaxed_force_constant_N_per_m": 411, "ligand's_intrinsic_charge_e": -0.38}], "angles_degrees": {"O–Hf–O": [120]}, "centre's_charge_e": {"intrinsic": 1.15, "Bader": 2.07}, "centre's_intrinsic_spin_population": 1.04, "dipole_moment_D": 0.01, "highest_filled_level_eV": -4.47, "orbital_gap_eV": 3.16, "zero_point_energy_kJ_per_mol": 324.6, "entropy_at_298_K_J_per_mol_K": 483, "strongest_harmonic_infrared_bands_[cm⁻¹,km/mol]": [[174, 31], [493, 152], [1222, 1393], [3010, 346], [3079, 203]], "atoms_Å": "Hf 0.000 0.000 0.000; C -3.050 -1.047 0.682; O -1.767 -0.606 0.394; H -3.733 -0.807 -0.138; H -3.430 -0.573 1.593; H -3.061 -2.131 0.830; C 1.439 -0.848 -2.841; O 0.834 -0.495 -1.644; H 0.697 -1.205 -3.563; H 2.171 -1.646 -2.682; H 1.959 0.009 -3.280; C 1.607 1.897 2.164; O 0.934 1.097 1.252; H 0.916 2.586 2.661; H 2.382 2.488 1.666; H 2.087 1.282 2.932"}}, {"species": "NH2", "name": "aminyl radical", "formula": "H2N", "smiles": "[NH2]", "spin": "doublet", "⟨S²⟩_in_ωB97M-V": 0.753}], "run_times": ["search over shapes, conformers and spins, with the learned potential OrbMol-v2, 3 runs (3 to 19 atoms): 13 to 94 s each on 4 vCPUs (AMD EPYC).", "PBE0-D3(BJ) relaxations and vibrations, in the DFT code, 2 runs (16 to 19 atoms): 223 to 288 s each on 8 vCPUs (AMD EPYC).", "single points in four functionals, with PBE0's charges and bond orders, in the DFT code, 2 runs (16 to 19 atoms): 91 to 140 s each on 8 vCPUs (AMD EPYC).", "PBE0-D3(BJ) relaxations and vibrations, in the DFT code (3 atoms): 11 s on 4 vCPUs (AMD EPYC).", "single points in four functionals, with PBE0's charges and bond orders, in the DFT code (3 atoms): 13 s on 4 vCPUs (AMD EPYC).", "PBE0 single points without and with spin–orbit coupling, in the DFT code, 2 runs (16 to 19 atoms): 9 to 48 s each on 8 vCPUs (AMD EPYC).", "CCSD(T) in a triple-zeta basis, and MP2 in a quadruple-zeta one, in the DFT code, 2 runs (16 to 19 atoms): 385 to 1,003 s each on 32 vCPUs (AMD EPYC).", "CCSD(T) in a triple-zeta basis, and MP2 in a quadruple-zeta one, in the DFT code, in which at least one calculation stopped for want of memory (16 atoms): 110 s on 16 vCPUs (AMD EPYC).", "PBE0 single points without and with spin–orbit coupling, in the DFT code (3 atoms): 6 s on 4 vCPUs (AMD EPYC).", "CCSD(T) in a triple-zeta basis, and MP2 in a quadruple-zeta one, in the DFT code (3 atoms): 6 s on 4 vCPUs (AMD EPYC).", "PBE0-D3(BJ) single points of the two unrelaxed fragments, in the DFT code (16 atoms): 20 s on 8 vCPUs (AMD EPYC)."]}